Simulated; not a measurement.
{"material": "amorphous SiO₂/largely crystalline HfO₂ with an oxide layer of 50% Ce and 50% Gd", "family": "dipole layers between amorphous silica and largely crystalline hafnia", "design": {"dopant": "Ce", "codopant": "Gd", "share": 50}, "added_cations_1e14_per_cm2": {"Ce": 3.63, "Gd": 3.63}, "method": "Learned potentials made this structure. NEP89 quenched the two films, and PET-MAD relaxed them, and then, with every mass set to 25 u, melted the middle of the stack at 5000 K, held it at 3200 K for 4.5 ps, cooled it to 1400 K in 9 ps and then to 100 K, and relaxed it. r²SCAN in VASP at 420 eV (PAW, Γ point, dipole correction) then relaxed it for up to 12 steps, towards 0.12 eV/Å. Atoms tagged 0 stayed where the potentials put them, and those tagged 2 moved as one body. A threshold shift is the vacuum step of a blank, which is the same stack with a layer of HfO₂, less this stack's. The learned potential is poor for open 4f shells, so it melted Y in place of Gd, and only the DFT relaxation tells the two apart. There Gd is trivalent, with its 4f electrons held in the core, so their levels are left out of the gap. Our DFT code has no PAW file of Eu, Gd or Yb with 4f in the core, so VASP calculated these cells. The undoped ones are our DFT code's.", "check_against_measurements": "This method missed its check: for six elements, differences between mean shifts were 0.32 V off, where 0.25 was allowed and predicting no change gives 0.44. That supports a large change's direction, and not its size. The other quantities are unchecked. No measured shift was compared for Ce. Measured with Gd alone, in other stacks: about −0.35 V from a cap of unknown dose, though +0.11 V without the gate's silicon overlayer (Caraveo-Frescas et al., Applied Physics Letters, 2012).", "limits": "There is no silicon channel, gate metal or fixed charge, and the layer was put at the interface by hand. The potentials have no explicit long-range electrostatics. PET-MAD's energies favour large dipoles more than r²SCAN's do, so it probably exaggerates differences between layers. The slab's free faces can set its gap. The melt's height is fixed by an assumed volume for each oxide, which the added thickness mostly repeats.", "note": "This is one small glass. Its step scatters from glass to glass by 0.6 to 1.2 V, depending on the layer, so only the mean of many is a prediction. A state's shares are of its weight inside VASP's PAW spheres, and another division would give other shares.", "zero_of_the_shifts": "The blank only adds HfO₂ to HfO₂, which should shift nothing, yet its vacuum step lies 0.26 ± 0.05 V from that of the stack with no layer, for an unknown cause. So the zero of these shifts is unsure by about that much, and those from the blank were mostly more negative than the measured ones.", "threshold_shift_of_all_cells_V": {"mean": -0.372, "standard_error": 0.061, "cells": 125, "mean_from_the_stack_with_no_layer": -0.116}, "r2SCAN": {"vacuum_step_hafnia_less_silica_eV": -1.365, "slab_gap_eV": 1.382, "highest_filled_state_shares": {"O": 0.93, "Si": 0.0, "Hf": 0.04, "Gd": 0.01, "Ce": 0.02}, "lowest_empty_state_shares": {"O": 0.02, "Si": 0.0, "Hf": 0.0, "Gd": 0.0, "Ce": 0.98}, "threshold_shift_V": -0.252, "largest_force_left_eV_per_angstrom": 0.117, "dopants": {"Ce": {"effective_coordination_number": 4.37, "oxygen_bond_angstrom": 2.186, "share_of_its_oxygens_on_Si": 0.29, "share_of_its_oxygens_on_Hf": 0.59}, "Gd": {"effective_coordination_number": 6.04, "oxygen_bond_angstrom": 2.296, "share_of_its_oxygens_on_Si": 0.32, "share_of_its_oxygens_on_Hf": 0.68}}, "Si_O_Si_bridges": 42, "oxygens_on_one_Si": 12, "O_O_bonds": 0}, "structure_from_the_learned_potentials": {"cell_angstrom": [10.5, 10.5, 29.0], "elements": "O O O O Si O Si O O O O O Si O O Si Si Si O Si Si O O O Si O Si O O Si O O O Si O O O O O Si Si O O Si O O O O O Si Si O O O O O O Si Si O Si O O O Si Si O O Si O O Si O O Hf Hf O O O O O O O O O Hf Hf O Hf O Hf Hf Hf Hf O O Hf O Hf O O O O O O O O Hf Hf O Hf Hf Hf O O O Hf O O O O O O Hf O Hf O O O O O O Hf Hf O O O Hf O O O O Hf Hf O Gd O O O O Ce O O Gd O O O O O Ce Ce Ce O Gd Gd O", "tags": "1011000011011110101110010000111011011111000100010111010000001110010100101121121211222112121112222122121112122222112222212112111112122121111222121111111111111111111111", "positions_angstrom": [[4.892, 6.281, 10.468], [8.443, 6.073, 7.639], [6.062, 4.148, 11.651], [2.59, 5.077, 12.706], [9.724, 2.888, 8.121], [2.887, 0.908, 7.825], [4.263, 3.494, 6.793], [10.034, 6.24, 5.63], [1.787, 7.645, 11.97], [0.766, 9.092, 9.969], [4.219, 4.968, 6.126], [3.67, 2.276, 15.735], [3.616, 1.75, 8.996], [7.471, 4.353, 9.43], [0.55, 2.072, 11.434], [7.697, 0.242, 5.65], [9.502, 1.848, 10.938], [8.454, 5.959, 6.006], [5.424, 10.404, 11.845], [2.084, 1.451, 11.643], [8.716, 8.739, 14.969], [3.634, 6.554, 7.988], [2.22, 6.694, 5.824], [2.228, 10.319, 11.659], [1.938, 1.7, 6.739], [7.77, 4.581, 5.416], [6.352, 8.117, 5.91], [4.83, 7.526, 5.766], [8.658, 3.18, 11.423], [5.945, 0.45, 10.431], [6.682, 1.906, 10.499], [3.028, 2.708, 6.037], [8.924, 8.815, 8.775], [8.752, 5.375, 9.068], [8.655, 2.882, 6.933], [9.379, 1.81, 9.326], [3.499, 4.788, 15.326], [8.409, 9.087, 16.509], [2.82, 2.049, 10.351], [8.83, 0.702, 13.426], [7.491, 9.409, 8.294], [9.236, 10.458, 5.207], [0.541, 7.594, 7.724], [2.07, 8.88, 10.912], [6.641, 9.567, 5.178], [3.904, 3.24, 8.385], [10.012, 4.357, 8.755], [6.84, 9.835, 9.698], [6.643, 8.289, 7.493], [3.61, 6.777, 9.588], [7.185, 3.411, 10.719], [0.313, 5.4, 11.785], [7.672, 0.173, 7.285], [3.311, 8.355, 9.988], [0.144, 10.117, 7.492], [0.609, 8.67, 5.323], [5.844, 3.1, 6.622], [0.024, 8.908, 8.572], [0.727, 7.261, 6.124], [7.322, 1.73, 5.098], [5.686, 5.777, 11.815], [0.716, 3.926, 15.495], [2.347, 5.903, 10.12], [1.306, 0.767, 5.567], [0.179, 10.134, 5.861], [1.792, 5.994, 11.635], [0.671, 2.4, 7.54], [4.912, 5.749, 13.221], [3.73, 6.478, 6.39], [7.495, 7.1, 5.364], [4.796, 0.748, 9.351], [7.357, 3.101, 6.005], [10.249, 7.158, 17.962], [9.57, 7.388, 14.836], [7.356, 7.261, 23.474], [8.741, 5.626, 18.5], [4.667, 1.971, 20.303], [8.504, 2.011, 23.901], [7.797, 10.379, 19.241], [8.83, 3.762, 22.089], [4.185, 4.118, 18.044], [10.008, 5.587, 20.232], [3.254, 5.507, 23.899], [0.856, 3.758, 21.896], [0.817, 9.01, 23.854], [0.908, 7.157, 19.782], [5.915, 0.378, 19.716], [8.505, 9.009, 23.902], [5.439, 3.757, 19.579], [6.105, 3.763, 21.889], [2.463, 3.52, 16.649], [5.834, 9.669, 13.688], [9.075, 9.055, 18.375], [7.356, 3.761, 23.475], [3.26, 9.014, 23.898], [6.064, 9.012, 23.843], [4.696, 9.013, 22.368], [1.821, 2.625, 18.459], [9.948, 9.011, 22.38], [3.259, 2.011, 23.898], [1.374, 6.527, 14.506], [3.575, 3.761, 22.081], [10.217, 0.223, 18.062], [1.694, 5.376, 17.358], [2.555, 7.854, 19.029], [3.58, 7.262, 22.089], [9.157, 4.931, 13.669], [4.695, 2.013, 22.368], [7.359, 0.26, 23.475], [0.815, 2.012, 23.856], [9.947, 2.012, 22.381], [2.109, 3.76, 23.478], [0.235, 5.979, 15.989], [5.279, 10.474, 15.39], [8.828, 7.264, 22.083], [6.059, 5.512, 23.846], [2.109, 7.261, 23.479], [6.106, 7.26, 21.887], [0.858, 7.264, 21.895], [2.079, 5.41, 19.86], [3.579, 0.264, 22.082], [6.972, 5.096, 19.206], [2.435, 10.271, 17.707], [2.114, 0.26, 23.48], [10.337, 2.011, 20.259], [3.393, 6.144, 18.309], [4.307, 8.379, 14.256], [6.61, 2.303, 18.768], [7.265, 0.745, 13.762], [0.811, 5.515, 23.847], [5.107, 7.32, 18.051], [8.502, 5.514, 23.898], [4.693, 5.51, 22.37], [0.78, 3.818, 19.721], [6.063, 2.014, 23.842], [4.714, 5.666, 20.207], [5.133, 0.111, 17.954], [3.334, 6.573, 14.411], [8.797, 5.325, 16.516], [8.832, 0.261, 22.089], [0.858, 0.26, 21.899], [6.107, 0.26, 21.889], [6.07, 7.198, 19.747], [9.943, 5.514, 22.374], [9.015, 6.409, 10.243], [0.626, 3.715, 13.264], [7.93, 7.513, 19.137], [3.227, 7.19, 16.396], [5.212, 9.012, 20.26], [9.525, 9.921, 14.155], [4.064, 9.112, 16.741], [6.177, 3.311, 14.897], [10.384, 8.935, 20.103], [8.788, 1.846, 18.523], [9.588, 2.087, 13.848], [7.998, 2.044, 16.502], [2.535, 2.231, 12.968], [7.031, 6.618, 11.991], [9.712, 3.84, 18.465], [1.438, 0.381, 19.301], [9.066, 6.674, 12.431], [8.256, 3.532, 15.105], [7.38, 8.474, 14.054], [4.297, 3.51, 13.806], [5.706, 1.776, 16.508], [9.021, 0.547, 11.767]]}, "structure_after_r2SCAN": {"cell_angstrom": [10.5, 10.5, 29.0], "elements": "O O O O Si O Si O O O O O Si O O Si Si Si O Si Si O O O Si O Si O O Si O O O Si O O O O O Si Si O O Si O O O O O Si Si O O O O O O Si Si O Si O O O Si Si O O Si O O Si O O Hf Hf O O O O O O O O O Hf Hf O Hf O Hf Hf Hf Hf O O Hf O Hf O O O O O O O O Hf Hf O Hf Hf Hf O O O Hf O O O O O O Hf O Hf O O O O O O Hf Hf O O O Hf O O O O Hf Hf O Gd O O O O Ce O O Gd O O O O O Ce Ce Ce O Gd Gd O", "tags": "1011000011011110101110010000111011011111000100010111010000001110010100101121121211222112121112222122121112122222112222212112111112122121111222121111111111111111111111", "positions_angstrom": [[5.015, 6.385, 10.416], [8.443, 6.073, 7.639], [6.027, 4.22, 11.677], [2.551, 5.053, 12.67], [9.724, 2.888, 8.121], [2.887, 0.908, 7.825], [4.263, 3.494, 6.793], [10.034, 6.24, 5.63], [1.773, 7.591, 11.902], [0.757, 9.08, 9.973], [4.219, 4.968, 6.126], [3.519, 2.499, 15.689], [3.616, 1.752, 8.987], [7.465, 4.445, 9.466], [0.484, 1.971, 11.433], [7.697, 0.242, 5.65], [9.422, 1.87, 10.941], [8.454, 5.959, 6.006], [5.355, 10.496, 11.786], [2.046, 1.413, 11.629], [8.481, 8.89, 14.932], [3.634, 6.554, 7.988], [2.22, 6.694, 5.824], [2.21, 10.284, 11.663], [1.938, 1.7, 6.739], [7.77, 4.581, 5.416], [6.352, 8.117, 5.91], [4.83, 7.526, 5.766], [8.649, 3.259, 11.427], [5.954, 0.512, 10.397], [6.656, 1.99, 10.486], [3.028, 2.708, 6.037], [8.924, 8.816, 8.766], [8.774, 5.405, 9.069], [8.655, 2.882, 6.933], [9.334, 1.833, 9.329], [3.368, 5.008, 15.26], [8.164, 9.263, 16.461], [2.787, 2.0, 10.333], [8.589, 0.856, 13.439], [7.491, 9.409, 8.294], [9.236, 10.458, 5.207], [0.541, 7.594, 7.724], [2.079, 8.865, 10.89], [6.641, 9.567, 5.178], [3.904, 3.24, 8.385], [10.012, 4.357, 8.755], [6.864, 9.88, 9.701], [6.643, 8.289, 7.493], [3.679, 6.792, 9.574], [7.157, 3.489, 10.739], [0.304, 5.354, 11.671], [7.672, 0.173, 7.285], [3.319, 8.358, 9.969], [0.144, 10.117, 7.492], [0.609, 8.67, 5.323], [5.844, 3.1, 6.622], [0.024, 8.908, 8.572], [0.727, 7.261, 6.124], [7.322, 1.73, 5.098], [5.716, 5.872, 11.814], [0.619, 4.02, 15.439], [2.464, 5.85, 10.107], [1.306, 0.767, 5.567], [0.179, 10.134, 5.861], [1.79, 5.937, 11.561], [0.671, 2.4, 7.54], [4.809, 5.959, 13.129], [3.73, 6.478, 6.39], [7.495, 7.1, 5.364], [4.836, 0.79, 9.283], [7.357, 3.101, 6.005], [9.961, 7.481, 17.937], [9.409, 7.588, 14.764], [7.095, 7.622, 23.359], [8.5, 5.983, 18.395], [4.414, 2.335, 20.206], [8.243, 2.373, 23.787], [7.467, 10.683, 19.117], [8.569, 4.124, 21.974], [3.912, 4.486, 17.972], [9.747, 5.94, 20.141], [2.993, 5.869, 23.785], [0.595, 4.12, 21.781], [0.556, 9.372, 23.74], [0.632, 7.511, 19.675], [5.611, 0.711, 19.625], [8.244, 9.371, 23.787], [5.194, 4.108, 19.468], [5.844, 4.125, 21.774], [2.342, 3.77, 16.598], [5.604, 9.785, 13.655], [8.788, 9.359, 18.326], [7.096, 4.123, 23.361], [2.999, 9.376, 23.784], [5.803, 9.374, 23.728], [4.435, 9.375, 22.254], [1.598, 2.952, 18.422], [9.687, 9.373, 22.265], [2.998, 2.373, 23.783], [1.194, 6.613, 14.286], [3.314, 4.123, 21.966], [9.921, 0.528, 18.019], [1.448, 5.645, 17.186], [2.236, 8.208, 18.803], [3.319, 7.623, 21.974], [9.332, 5.156, 13.806], [4.434, 2.375, 22.254], [7.098, 0.621, 23.36], [0.554, 2.374, 23.742], [9.686, 2.374, 22.266], [1.848, 4.121, 23.364], [0.025, 6.063, 15.747], [5.014, 10.56, 15.362], [8.568, 7.626, 21.969], [5.798, 5.874, 23.731], [1.848, 7.623, 23.365], [5.845, 7.621, 21.772], [0.597, 7.626, 21.78], [1.801, 5.788, 19.704], [3.318, 0.626, 21.967], [6.712, 5.415, 19.062], [2.05, 10.637, 17.535], [1.853, 0.622, 23.366], [10.114, 2.364, 20.167], [3.097, 6.459, 18.164], [4.056, 8.548, 13.998], [6.31, 2.6, 18.646], [7.026, 0.914, 13.797], [0.551, 5.877, 23.732], [4.787, 7.67, 17.965], [8.241, 5.876, 23.784], [4.432, 5.872, 22.256], [0.535, 4.178, 19.625], [5.802, 2.376, 23.728], [4.453, 6.0, 20.109], [4.738, 0.413, 17.919], [3.165, 6.757, 14.288], [8.583, 5.556, 16.431], [8.571, 0.623, 21.974], [0.597, 0.622, 21.785], [5.846, 0.622, 21.774], [5.768, 7.536, 19.649], [9.682, 5.876, 22.26], [9.071, 6.482, 10.21], [0.556, 3.683, 13.225], [7.622, 7.833, 19.047], [2.991, 7.442, 16.224], [4.913, 9.348, 20.165], [9.3, 10.083, 14.152], [3.663, 9.412, 16.728], [6.036, 3.545, 14.839], [10.105, 9.282, 20.022], [8.517, 2.194, 18.48], [9.377, 2.229, 13.837], [7.852, 2.267, 16.412], [2.476, 2.209, 12.947], [7.15, 6.545, 12.065], [9.479, 4.197, 18.394], [1.155, 0.741, 19.221], [9.198, 6.793, 12.387], [8.084, 3.768, 15.029], [7.135, 8.618, 14.048], [4.158, 3.664, 13.726], [5.579, 1.898, 16.384], [8.809, 0.64, 11.79]]}, "run_times": ["melt and quench of 2 cells with the learned potential PET-MAD, 64 runs (166 atoms): 2,301 to 6,951 s each on 4 vCPUs (AMD EPYC, Intel Xeon).", "r²SCAN relaxation in VASP, 128 runs (166 atoms): 1,410 to 22,341 s each on 16 vCPUs (AMD EPYC, Intel Xeon).", "HSE06 single point in VASP, 4 runs (166 atoms): 1,555 to 2,785 s each on 16 vCPUs (AMD EPYC, Intel Xeon)."]}